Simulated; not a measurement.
{"formula": "Ba2TeSe", "space_group": "P4/mmm", "property": "spin–orbit splittings at the band edges", "method": {"name": "r²SCAN with spin–orbit coupling", "program": "dft", "known_error": "In our tests on 11 semiconductors with no atom heavier than tellurium, r²SCAN's split-off energies were typically 5% under the measured ones (in Carrier and Wei, arXiv:cond-mat/0403409), while its gaps are usually too narrow, and its spin splittings have had only one test against measurement (Sakano et al., arXiv:1205.3005)."}, "notes": ["The bands, and so the gap, were made self-consistent with spin–orbit coupling, with no atom moved.", "The crystal has an inversion, which with time reversal keeps every level twofold, so no band's spins are split.", "The remaining notes are on the crystal's structure and ground state.", "The gap in r²SCAN+rVV10 is typically 20 to 30% too narrow, by our tests.", "With spin–orbit coupling a gap in r²SCAN+rVV10 is usually too narrow, so it needn't be nearer the real one than the gap without."], "caution": "Some of these results are doubtful; see the notes after them.", "structure": {"cell": {"a": 4.828, "c": 6.83}, "sites": [["Ba", "1a", 0, 0, 0], ["Ba", "1d", 0.5, 0.5, 0.5], ["Te", "1b", 0, 0, 0.5], ["Se", "1c", 0.5, 0.5, 0]], "relaxed_in": "r²SCAN+rVV10", "starting_structure": "a calculated one from the Alexandria database"}, "values": {"r²SCAN_gap_without_the_coupling_eV": 2.09, "r²SCAN_gap_with_the_coupling_eV": 1.86, "valence_top_at": "Γ", "conduction_bottom_at": "Γ", "valence_spin_splitting_meV": 0, "valence_spin_splitting_coefficient_α_eV_Å": 0, "conduction_spin_splitting_meV": 0, "conduction_spin_splitting_coefficient_α_eV_Å": 0}, "ground_state": {"method": "r²SCAN+rVV10", "program": "dft", "energy_above_hull_meV_per_atom": 38, "magnetic_order": "none"}, "notes_on_the_results": {"notes": ["Without the coupling, the valence edge at Γ has three levels within 15 meV. With it, the second pair of levels there lies 48 meV lower than the first, and the third 357 meV lower. The closest fit to one threefold level has a split-off energy of 333 meV. That doesn't count as a value, since without the coupling another level lies only 283 meV beyond them, and may be among those pairs.", "Without the coupling, the conduction edge isn't a threefold level that lies clear of the other bands, so it gets no split-off energy.", "The remaining notes are on the crystal's structure and ground state.", "Another structure of this formula, one from Alexandria in space group R-3m, lies 26 meV per atom below the crystal."]}, "run_times": {"this_property": ["r²SCAN single point, 2 runs (4 atoms): 5 s (64 k-points) and 7 s (256 k-points) on 4 vCPUs (AMD EPYC).", "r²SCAN single point with band energies, 2 runs (4 atoms, 64 k-points): 4 s (bands at 6 k-points) and 8 s (bands at 61 k-points) on 4 vCPUs (AMD EPYC).", "r²SCAN+SOC single point with band energies (4 atoms, 64 k-points, with a search for the band edges over many further k-points): 7 s on 16 vCPUs (AMD EPYC).", "Together these used 3.5 vCPU-minutes."]}}